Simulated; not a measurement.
{"formula": "Sc4Mg3Ga", "space_group": "P4/mmm", "property": "surface energy and work function", "of": {"face": "(1 0 0)", "terminations": ["4 Sc, with Mg3Ga at 1.74 Å beneath it as cut", "Mg3Ga, with 4 Sc at 1.74 Å beneath it as cut"]}, "method": {"name": "r²SCAN on a slab", "program": "dft", "known_error": "In our r²SCAN tests on four faces of Fe and Ni, work functions were 0.25 to 1.0 eV too low, and Fe's mean surface energy matched measurement; other magnets' are untested."}, "notes": ["The slab was started in the crystal's magnetic order, and no other was tried at the face.", "The surface stress is rough: in our test on one face of a metal, it went from 0.8 to 1.9 N/m with the mesh and the thickness.", "The cut breaks 23.8 Sc–Mg (3.08 to 3.12 Å), 7.9 Sc–Ga (2.93 Å), 7.9 Sc–Sc (3.49 Å) and 5.9 Mg–Mg (3.49 Å) bonds per nm², for the two new faces together.", "The slab's two sides differ, so its energy and stress are their means, and any pair of numbers is in the order of the terminations.", "The slab is bare and stoichiometric. A learned potential (PET-OMat) chose its cut and starting positions, from which r²SCAN relaxed it, with its middle held. A reconstruction may have been missed, and no other thickness was tried."], "caution": "The crystal's structure or ground state is in some doubt; see the notes after the results.", "structure": {"cell": {"a": 3.488, "c": 14.463}, "sites": [["Sc", "2g", 0, 0, 0.1324], ["Sc", "2g", 0, 0, 0.3905], ["Mg", "1c", 0.5, 0.5, 0], ["Mg", "2h", 0.5, 0.5, 0.2595], ["Ga", "1d", 0.5, 0.5, 0.5]], "relaxed_in": "r²SCAN", "starting_structure": "a calculated one from the Alexandria database", "slab": {"atoms": 48, "thickness_A": 10.5, "surface_cell": {"a": 6.98, "b": 14.88, "gamma": 103.6}}}, "values": {"mean_surface_energy_J_per_m2": 1.23, "work_function_eV": [3.15, 3.57], "mean_tensile_surface_stress_averaged_over_directions_N_per_m": 1.4, "outer_atoms_move_out_from_slab_middle_A": [{"Sc": -0.09}, {"Mg": 0.13, "Ga": -0.28}]}, "ground_state": {"method": "r²SCAN", "program": "dft", "energy_above_hull_meV_per_atom": 27, "magnetic_order": "ferromagnetic", "kind_of_order_is_decided_in_this_method": false}, "notes_on_the_results": {"notes": ["The remaining notes are on the crystal's structure and ground state.", "The magnetic order is undecided, since the lowest states are too close to rank with confidence. DFT often gives a metal weak moments that the real one lacks, so this one's may not be real."]}, "run_times": {"this_property": ["The learned potential PET-OMat, first guess at the structure, which DFT may not use (16 atoms): 9 s on 4 vCPUs (Intel Xeon).", "The learned potential PET-OMat, screening and relaxations of candidate slabs, 4 runs: from 24 s (at most 96 atoms, 1 face) to 2.8 min (at most 96 atoms, 11 faces) on 16 vCPUs, summing to 4.9 min.", "r²SCAN relaxation in a fixed cell, 5 runs (spin-polarised, cell with vacuum): from 2.0 min (16 atoms, 66 k-points, 3 steps) to 46 min (64 atoms, 22 k-points, 12 steps) on 16 vCPUs (Intel Xeon), summing to 68 min.", "r²SCAN single point, 9 runs (spin-polarised): from 2.2 min (16 atoms, 640 k-points) to 14 min (32 atoms, 64 k-points, cell with vacuum) on 16 vCPUs (Intel Xeon), summing to 57 min.", "Together these used 35 vCPU-hours.", "These runs were for 5 cuts of its faces together."]}}